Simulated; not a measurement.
{"formula": "Al6Am4PoO12", "space_group": "I-43m", "property": "relaxed structure and formation energy", "method": {"name": "r²SCAN", "program": "dft", "known_error": "On compounds of Pa to Cm in our tests, with or without rVV10, it missed over 50 measured formation enthalpies by 0.07 to 0.08 eV per atom and 147 volumes by 2.2% on average."}, "notes": ["DFT took every step of the relaxation. No distortion of lower symmetry was looked for, except any that an order of spins or orbitals brings, so the crystal may be unstable against one.", "The values with spin–orbit coupling rest on a further run, with no atom moved and the spins started along c. All the others leave it out. With Pa to Cm we haven't tested the coupling's effect on the formation energy against measurement, and it can differ much between functionals and between programs.", "The hull is built from a list of measured and predicted phases of these elements, in the same method. Most of those were relaxed by a learned potential and then loosely by DFT, which in a few left the potential's cell as it was.", "In our tests the cohesive energies of Th to Cm missed by up to 1 eV per atom.", "Without spin–orbit coupling, which lowers free atoms of Tl, Pb, Bi and Po, the cohesive energy is too high.", "The density takes Po's mass number as 209.", "The density takes Am's mass number as 243.", "Our list of phases has no other structure of this formula, so none was compared.", "Nearly all the compounds of Am and Po from which the hull is built are copies of like elements' compounds, so a missing competing phase is likelier than usual.", "A partly filled 5f shell has several states in r²SCAN, and a calculation can end in one that is up to 0.1 eV per atom above the lowest, with another gap and another ranking of the magnetic orders. In our tests, r²SCAN's volumes for metals with moments on americium ran from 4 to 15% too large. In our tests against measurement, r²SCAN bound trivalent americium too weakly, by about 0.8 eV for each Am atom, and tetravalent by 0.4. So it can make americium divalent where it really isn't.", "The moments on americium are the spins alone, without the orbital moment. In trivalent americium, the usual kind, the orbital moment cancels the spin, so americium may really have no moment.", "Without a U, r²SCAN can turn an insulating oxide or halide with moments into a metal.", "r²SCAN can give a metal moments that are too large, or that the real one lacks, and can choose the wrong order."], "caution": "Some of these results are doubtful; see the notes after them.", "values": {"formation_energy_eV_per_atom": -3.037, "energy_above_hull_meV_per_atom": 0, "cohesive_energy_eV_per_atom": 5.95, "band_gap_eV": 0.0, "states_at_fermi_level_per_eV_per_atom": 0.03, "unenhanced_sommerfeld_coefficient_mJ_per_K2_per_mol_of_atoms": 0.06, "density_g_per_cm3": 6.17, "volume_Å3_per_atom": 17.97, "magnetic_order": "ferromagnetic", "kind_of_order_is_decided_in_this_method": false, "net_moment_μB_per_formula_unit": 27.99, "formation_energy_with_spin_orbit_eV_per_atom": -2.997, "band_gap_with_spin_orbit_eV": 0.0, "states_at_fermi_level_with_spin_orbit_per_eV_per_atom": null, "dimensions_of_bonding": 3, "is_polar": false, "nearest_neighbours_Å": {"Al–O": 1.75, "Am–O": 2.47, "Am–Po": 3.3}, "neighbours": {"Al": "4 O at 1.75 Å [AlO₄ tetrahedron, angles 106 to 117°]", "Am": "6 O (3 at 2.47 and 3 at 3.01 Å) and 1 Po at 3.30 Å", "Po": "4 Am at 3.30 Å [tetrahedron]", "O": "2 Al at 1.75 Å (143° apart) and 2 Am at 2.47 and 3.01 Å"}, "shortest_distances_of_other_pairs_Å": {"Al–Al": 3.32, "Al–Am": 3.41}, "lowest_mixture_of_other_formulas": [{"formula": "Al12AmO19", "space_group": "P6_3mc", "share_of_atoms": 0.457, "formation_energy_eV_per_atom": -3.285, "structure_is_by_analogy": true}, {"formula": "Al2Am3O7", "space_group": "I4/mmm", "share_of_atoms": 0.429, "formation_energy_eV_per_atom": -3.251, "structure_is_by_analogy": true}, {"formula": "AmPo", "space_group": "Fm-3m", "share_of_atoms": 0.087, "formation_energy_eV_per_atom": -1.417, "structure_is_by_analogy": true}, {"formula": "AmAl2", "space_group": "Fd-3m", "share_of_atoms": 0.027, "formation_energy_eV_per_atom": -0.477, "structure_is_by_analogy": true}], "energy_above_that_mixture_meV_per_atom": -4}, "structure": {"cell": {"a": 9.386}, "sites": [["Al", "12d", 0.25, 0.5, 0], ["Am", "8c", 0.2027, 0.2027, 0.2027], ["Po", "2a", 0, 0, 0], ["O", "24g", 0.1528, 0.1528, 0.456]], "relaxed_in": "r²SCAN", "before_relaxation": {"source": "a guess, made by putting other elements into another crystal's structure, with its cell estimated from like compounds, by learned potentials and a fit to DFT's volumes", "space_group": "I-43m", "cell": {"a": 9.364}, "sites": [["Al", "12d", 0.25, 0.5, 0], ["Am", "8c", 0.2034, 0.2034, 0.2034], ["Po", "2a", 0, 0, 0], ["O", "24g", 0.1558, 0.1558, 0.4607]]}}, "notes_on_the_results": {"notes": ["The states at the Fermi level are averaged over about 0.1 eV. Its bands overlap so little that this average may be what gives it most of them, so they and the Sommerfeld coefficient are only rough.", "Through its 4 O, Al shares edges with 4 Am, and corners with 4 Al (Al–O–Al 143°). Through its 6 O, Am shares edges with 6 Al, and corners with 6 Am (Am–O–Am 125°). That count leaves out Po.", "The formation energy is relative to fcc Al, distorted double hcp Am (antiferromagnetic in r²SCAN, unlike the real metal), simple cubic Po and O₂ molecules.", "The relaxed crystal is itself among the listed phases, one built by analogy with a form of Sr₄Al₆O₁₂Te.", "Polonium and americium have no stable isotopes, so this crystal is radioactive.", "The magnetic order is undecided, since the lowest states are too close to rank with confidence.", "The gap depends on the order: in r²SCAN and on the same k-points, another state, with opposed spins and no net moment, has a gap of 0.28 eV.", "Any gap is under 0.05 eV, as the valence and conduction bands touch or nearly do. They are at most 0.01 eV apart. DFT can miss strong correlation in the 5f bands of americium, so the real states at the Fermi level may be quite different.", "With spin–orbit coupling it has no gap, as the valence and conduction bands, of both spins together, touch. Without it there is none, as they touch.", "No value is given for the states at the Fermi level with spin–orbit coupling, since the states vary too steeply with energy there for an average to describe them."]}, "run_times": {"relaxation_and_ground_state": ["r²SCAN single point, 2 runs (23 atoms, spin-polarised): 31 s (4×4×4 k-mesh, light settings) and 37 s (3×3×3 k-mesh) on 4 vCPUs.", "r²SCAN single point, 8 runs (spin-polarised): from 19 s (46 atoms, 32 k-points, light settings) to 3.4 min (46 atoms, 108 k-points) on 16 vCPUs (Intel Xeon), summing to 9.4 min.", "r²SCAN relaxation (23 atoms, 5×5×5 k-mesh, spin-polarised, 7 steps): 3.0 min on 16 vCPUs (Intel Xeon).", "r²SCAN single point with band energies, 3 runs (23 atoms, 6×6×6 k-mesh, spin-polarised): from 32 s (bands at 11 k-points) to 2.8 min (bands at 96 k-points) on 16 vCPUs, summing to 5.1 min.", "r²SCAN single point with density of states (23 atoms, 4×4×4 k-mesh, 8×8×8 k-mesh for the density of states, spin-polarised): 62 s on 16 vCPUs (Intel Xeon).", "r²SCAN+SOC single point with density of states (23 atoms, 4×4×4 k-mesh, 8×8×8 k-mesh for the density of states): 11 min on 16 vCPUs (Intel Xeon).", "r²SCAN+SOC single point with band energies (23 atoms, 4×4×4 k-mesh, bands at 10 k-points): 6.2 min on 16 vCPUs (Intel Xeon).", "Together these used 9.6 vCPU-hours."]}}